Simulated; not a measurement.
{"formula": "Ag4InF7", "space_group": "P-1", "property": "effective masses", "method": {"name": "r²SCAN without spin–orbit coupling or phonons, as the bare bands' conductivity masses, averaged over each edge's carriers at 300 K", "program": "The DFT code and BoltzTraP2 26.3.1"}, "notes": ["A carrier's mass is the harmonic mean over directions.", "The distance to the next band is the least at one k-point, among the states within 0.1 eV of the edge.", "Spin–orbit coupling on its heavy atoms can change the masses markedly.", "Values are capped at 50 mₑ. A heavier mass is only rough, and the interpolation's noise can make it far too light.", "Coordinates of k are in the reciprocal axes of the conventional cell.", "The remaining notes are on the crystal's structure and ground state.", "r²SCAN puts Cu's and Ag's filled d levels too high, so such a compound's gap is typically 1 to 2 eV too narrow, and can close."], "caution": "Some of these results are doubtful; see the notes after them.", "values": {"electron_mass_mₑ": 0.56, "electron_masses_by_direction_mₑ": {"at 30° from a": 0.36, "at 14° from [10−1]": 0.74, "at 14° from the normal to the ac plane": 0.82}, "electron_density_of_states_mass_mₑ": 0.6, "effective_density_of_conduction_states_at_300_K_per_cm3": 1.2e+19, "conduction_bottom_at": "Γ", "distance_to_the_next_conduction_band_eV": 2.42, "hole_mass_mₑ": 6.7, "hole_masses_by_direction_mₑ": {"at 7° from a": 2.9, "at 7° from the normal to the ac plane": 11, "at 2° from the normal to the ab plane": "over 50"}, "hole_density_of_states_mass_mₑ": 9.8, "effective_density_of_valence_states_at_300_K_per_cm3": 7.7e+20, "valence_top_at": "near k = (−0.05, 0.15, 0.23)", "distance_to_the_next_valence_band_eV": 0.06}, "structure": {"cell": {"a": 4.141, "b": 5.452, "c": 8.52, "alpha": 90.06, "beta": 97.98, "gamma": 114.43}, "sites": [["Ag", "2i", 0.3044, 0.6512, 0.7035], ["Ag", "2i", 0.52, 0.1956, 0.6236], ["In", "1a", 0, 0, 0], ["F", "1d", 0.5, 0, 0], ["F", "2i", -0.0067, 0.8282, 0.2185], ["F", "2i", 0.2355, 0.3676, 0.1292], ["F", "2i", -0.125, 0.702, 0.5402]], "relaxed_in": "r²SCAN", "starting_structure": "a calculated one from the Alexandria database"}, "ground_state": {"method": "r²SCAN", "program": "dft", "energy_above_hull_meV_per_atom": 48, "magnetic_order": "none"}, "notes_on_the_results": {"notes": ["Holes, whose edge lies at a point near k = (−0.05, 0.15, 0.23): 2.94 mₑ at 7° from a, 10.6 at 7° from the normal to the ac plane and 68 at 2° from the normal to the ab plane, with a harmonic mean of 6.68. Their density-of-states mass, with all bands and valleys, is 9.81 mₑ. At the edge's own wavevector, the next band lies 0.30 eV lower. Among the states within 0.1 eV of the edge, that vertical distance falls to about 0.06 eV.", "The gap of these bands, 0.70 eV, is well under HSE06's with spin–orbit coupling, 1.85, so their edges may be other states than the real ones, or have other shapes.", "The remaining notes are on the crystal's structure and ground state.", "The crystal's relaxation moved far from the starting structure."], "on_the_method": {"known_error": "We have no test on bands as narrow as its holes', whose masses depend strongly on the functional, and whose real carriers often hop as small polarons."}}, "run_times": {"this_property": ["r²SCAN single point with band energies, 5 runs (12 atoms, 140 k-points): from 11 s (bands at 266 k-points) to 14 s (bands at 162 k-points) on 16 vCPUs (AMD EPYC), summing to 61 s.", "r²SCAN single point with band energies (12 atoms, 140 k-points, bands at 1 k-point): 19 s on 4 vCPUs (AMD EPYC).", "BoltzTraP2, band interpolation and Boltzmann transport (12 atoms, 3 bands, 674 irreducible k-points): 13 s on 4 vCPUs (AMD EPYC).", "Together these used 18 vCPU-minutes."]}}